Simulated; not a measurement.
{"subject": "Diffusion of one Fe adatom on α-quartz SiO₂(0001) with 9.7 geminal silanols per nm²", "series": ["Adatoms on α-quartz SiO₂(0001) with 9.7 geminal silanols per nm², in which the adatom changes"], "substrate": "The cell has H₂₈O₈₄Si₃₅ and one adatom, in 12.88 × 12.88 Å at 120°, and is 24.8 Å high. The slab was cut from the bulk crystal, with five planes of Si. Its lowest layers are held at the bulk's places, and their cut bonds are capped with OH. Its top was annealed with the learned potential PET-MAD-S 1.6, and r²SCAN+rVV10 then chose among several forms. Its lattice constants are r²SCAN+rVV10's. The clean slab was relaxed in each semilocal method, also from one random shake, which found nothing lower by over 0.02 eV.", "method": {"r²SCAN+rVV10": "Plane-wave PAW in the DFT code, with a cutoff of 570 eV (the middle of a smooth one), 2 × 2 k-points centred on Γ, Gaussian smearing of 0.01 eV extrapolated to zero, and a dipole correction. Spin is collinear, with a free moment. Each site and saddle is converged to 0.03 eV/Å on DFT's own forces, and each saddle's DFT curvature along its path is negative or nearly zero, unless a doubt says otherwise. Forces had an SCF tolerance of 1e-6 eV an atom, which is looser than the default. Each energy had the default, and the program's search for lower electronic states.", "rev-vdW-DF2": "Converged in the same way in the same cell, with a cutoff of 510 eV. Its points began at r²SCAN+rVV10's, and it had no search of its own for other sites or paths.", "PBEsol": "Converged in the same way in the same cell, with a cutoff of 510 eV. Its points began at r²SCAN+rVV10's, and it had no search of its own for other sites or paths.", "HSE06+D3(BJ)": "Single points on r²SCAN+rVV10's structures, at 510 eV, with the search for lower electronic states. D3 has its published weights, under which its coefficients can jump along a path, so the barriers are HSE06's without it. Only each route's highest saddle was repeated.", "search": "The learned potential PET-OMat-S v1.0.0, corrected to this case's 525 r²SCAN+rVV10 points, proposed the structures. From 14 unlike places it found 33 sites and traced 51 paths between sites. Exchange with the surface's atoms isn't covered. Every energy here is DFT's, but which sites a saddle joins, and the stability of each point in other directions, rest on that corrected potential. Two uncorrected potentials also relaxed starts on and between the surface's caps. DFT tried 4 proposals of theirs, which gave no site under the lowest until then. Further rounds let routes stop at minima beneath the surface that lie above the lowest site, but DFT converged no lower route, so the sites and routes are the earlier rounds'.", "left_out": "The energies have no zero-point or thermal part, and no spin–orbit coupling. The cell is neutral, and the surface has no defects but those named."}, "known_errors": ["Against 87 measured barriers on flat faces, mostly of metals, r²SCAN+rVV10's median error is 26% (0.08 eV), more often too high than too low, which misses our mark of 20%. Between cases that share an adatom or a substrate and differ by over 0.1 eV, it has the right order in 169 of 186 pairs, with a mean error of 47% of the mean difference. The measurements have errors too, and those of different laboratories sometimes differ severalfold. Only 9 of them aren't on metals (Ge(001), Si(001), TiO2(110), graphene), and there the median error is 31% (0.09 eV), or 26% in PBEsol.", "Against 26 measured adsorption energies of metal atoms, nearly all on metals, r²SCAN+rVV10's median error is 26% (0.53 eV; always guessing the measured median gives 15%), and it binds too strongly in 21. That misses our mark of 10%.", "A harder search from other starts, begun on another potential, was made for 19 random cases of this sort (4 slower ones, on the less symmetric faces above all, had not ended, and may do worse). It changed 1 of 18 barriers by over 0.03 eV (+0.12 eV), and 3 more had a value in only one of the searches. Rearranged structures are only met by chance, and it met one over 0.1 eV below the usual search's lowest in 4 of those cases. In one its lowest site was 0.1 eV (3%) lower.", "Thicker or wider slabs of this sort weren't tried with an adatom."], "meanings": "An adsorption energy is from the clean slab and the free atom, and is negative where the atom binds. A barrier for hopping is the highest saddle on the lowest route that was found from the adatom's lowest site to a copy of it, less that site's energy. A structure counts as rearranged, and not as a site, if an atom of the slab has left its place, or if the adatom lies over 2 Å below where it would touch the slab from above (by covalent radii). The capping O isn't counted in that height, so a site may lie between the caps or under them. At a site no such O has come off the slab. Hydrogen isn't counted in that height, and at a site the hydrogens may have turned, and one may have left its atom, by up to 4.2 Å.", "doubts": ["Some of these results are doubtful; see the notes after them."], "energies_eV": {"barrier for hopping, in the easiest direction": {"r²SCAN+rVV10": 0.402, "rev-vdW-DF2": 0.352, "PBEsol": 0.449, "HSE06": 0.354}, "barrier for hopping, in any other direction": {"r²SCAN+rVV10": 0.406, "rev-vdW-DF2": 0.46, "PBEsol": 0.496, "HSE06": 0.495}, "adsorption energy at the search's lowest site, which is only metastable": {"r²SCAN+rVV10": -0.693, "rev-vdW-DF2": -0.563, "PBEsol": -0.742, "HSE06+D3(BJ)": -0.398}, "adsorption energy in a structure with a surface bond to H opened": {"r²SCAN+rVV10": -2.789, "rev-vdW-DF2": -2.421, "PBEsol": -2.597}, "adsorption energy in the rearranged structure": {"r²SCAN+rVV10": -1.465}}, "agreement_between_methods": ["The barrier for hopping spans 0.097 eV among these 4 methods, or 25% of their mean size.", "The adsorption energy spans 0.344 eV among these 4 methods, or 57% of their mean size.", "The adsorption energy in a structure with a surface bond to H opened spans 0.368 eV among these 3 methods, or 14% of their mean size.", "In PBEsol the saddle that is given here for another direction is the lower one, so there it gives the easiest direction's barrier.", "They agree on the sign of each energy that more than one of them gives."], "routes_in_r²SCAN+rVV10": {"barrier for hopping, in the easiest direction": "On the corrected potential the route has 2 moves, of 3.3 and 2.5 Å, and advances by (-0.9, 4.8) Å.", "barrier for hopping, in any other direction": "On the corrected potential the route has 5 moves, of 1.4, 0.5, 1.0, 0.4 and 2.5 Å, and advances by (3.7, 3.2) Å. At its highest saddle it is mostly the surface's atoms that move."}, "sites_and_saddles_in_r²SCAN+rVV10": {"lowest site": {"nearest_neighbours_A": "1 O at 2.06", "height_over_the_clean_slab's_outermost_atom_A": 1.68, "most_displaced_atom_of_the_slab_but_any_H_that_keeps_its_bond": "O, by 0.46 Å", "adatom's_Bader_charge_e": 0.15, "adatom's_Hirshfeld_moment_muB": 3.92, "cell's_moment_muB": 4.0, "highest_filled_and_lowest_empty_level_at_the_sampled_k_points_from_the_vacuum_eV": {"r²SCAN+rVV10": [-4.39, -2.44], "HSE06+D3(BJ)": [-4.75, -1.93]}, "atoms_around_the_adatom_A": "Fe 0.00 0.00 0.00; O -0.97 -0.07 -1.82; H 1.96 0.34 -1.00; H -1.26 -1.01 -1.95; O 2.71 0.64 -1.59; Si -1.42 1.25 -2.69; O -1.39 -2.64 -1.78; O -2.32 2.24 -1.75; O -0.08 2.01 -3.16; H 2.87 2.29 -1.73; H -2.33 -2.90 -1.76"}, "saddle of the hop in the easiest direction": {"energy_over_the_lowest_site_eV": 0.402, "nearest_neighbours_A": "1 O at 2.45, 1 O at 2.56, 1 H at 3.02, 1 H at 3.03, 1 Si at 3.03", "height_over_the_clean_slab's_outermost_atom_A": 1.96, "most_displaced_atom_of_the_slab_but_any_H_that_keeps_its_bond": "O, by 0.16 Å", "adatom's_Bader_charge_e": 0.07, "adatom's_Hirshfeld_moment_muB": 3.92, "cell's_moment_muB": 4.0, "highest_filled_and_lowest_empty_level_at_the_sampled_k_points_from_the_vacuum_eV": {"r²SCAN+rVV10": [-3.9, -2.63], "HSE06+D3(BJ)": [-4.35, -2.15]}, "adatom's_rough_share_of_the_motion_along_the_path": 0.57, "atoms_around_the_adatom_A": "Fe 0.00 0.00 0.00; O -1.27 0.84 -1.92; O 0.26 -1.28 -2.20; H -2.23 0.66 -1.92; H -0.11 -2.19 -2.09; Si -0.38 -0.03 -3.01; H 2.53 -0.88 -1.65; H -0.94 2.70 -2.01; O 0.89 0.84 -3.48; O 3.45 -0.66 -1.89"}, "saddle of the hop in another direction": {"energy_over_the_lowest_site_eV": 0.406, "nearest_neighbours_A": "1 O at 2.24, 1 O at 2.35, 1 H at 2.35, 1 H at 2.42, 1 H at 3.01, 1 O at 3.12, 1 Si at 3.13", "height_over_the_clean_slab's_outermost_atom_A": 1.3, "most_displaced_atom_of_the_slab_but_any_H_that_keeps_its_bond": "O, by 0.36 Å", "adatom's_Bader_charge_e": 0.22, "adatom's_Hirshfeld_moment_muB": 3.91, "cell's_moment_muB": 4.0, "highest_filled_and_lowest_empty_level_at_the_sampled_k_points_from_the_vacuum_eV": {"r²SCAN+rVV10": [-3.85, -2.52], "HSE06+D3(BJ)": [-4.26, -2.02]}, "adatom's_rough_share_of_the_motion_along_the_path": 0.02, "atoms_around_the_adatom_A": "Fe 0.00 0.00 0.00; O 1.78 -0.72 -1.15; O -1.41 -1.08 -1.53; H 1.36 1.77 -0.73; H 2.24 0.10 -0.91; H -1.80 -1.97 -1.39; O -0.85 1.03 -2.82; Si -2.11 0.17 -2.30; O 2.06 2.14 -1.38; O -3.06 1.09 -1.34; Si 2.60 -1.54 -2.32; H -2.66 2.81 -1.39"}, "other site 1": {"energy_over_the_lowest_site_eV": 0.068, "nearest_neighbours_A": "1 O at 2.05", "height_over_the_clean_slab's_outermost_atom_A": 1.91, "most_displaced_atom_of_the_slab_but_any_H_that_keeps_its_bond": "O, by 0.46 Å", "adatom's_Bader_charge_e": 0.13, "adatom's_Hirshfeld_moment_muB": 3.94, "cell's_moment_muB": 4.0, "highest_filled_and_lowest_empty_level_at_the_sampled_k_points_from_the_vacuum_eV": {"r²SCAN+rVV10": [-4.42, -2.41]}, "atoms_around_the_adatom_A": "Fe 0.00 0.00 0.00; O -0.31 -0.91 -1.81; H 0.25 1.74 -1.39; H -1.28 -0.95 -2.03; O 0.62 2.22 -2.18; Si 0.75 -1.50 -2.94; O 1.92 -0.47 -3.36; O 1.58 -2.74 -2.32; O -3.07 -1.07 -2.26; H 2.56 2.55 -1.90"}, "rearranged structure": {"energy_over_the_lowest_site_eV": -0.772, "nearest_neighbours_A": "1 O at 1.84, 1 O at 2.10, 1 Si at 2.41", "height_over_the_clean_slab's_outermost_atom_A": 0.23, "most_displaced_atom_of_the_slab_but_any_H_that_keeps_its_bond": "O, by 2.15 Å, with its neighbours 1 H at 0.96, 1 H at 1.59, 1 Fe at 1.84 Å", "adatom's_Bader_charge_e": 1.03, "adatom's_Hirshfeld_moment_muB": 3.63, "cell's_moment_muB": 4.0, "highest_filled_and_lowest_empty_level_at_the_sampled_k_points_from_the_vacuum_eV": {"r²SCAN+rVV10": [-5.09, -3.12]}, "atoms_around_the_adatom_A": "Fe 0.00 0.00 0.00; O 0.22 1.41 1.17; O -1.98 -0.53 -0.46; Si 1.90 -0.89 -1.19; H -0.46 1.82 1.71; H 1.23 2.31 0.34; O -1.38 1.55 -1.69; H -2.34 -1.46 -0.37; Si -2.70 0.72 -1.25; O 1.16 -1.28 -2.64; O 1.79 2.81 -0.33; O 3.16 0.06 -1.68; O -0.45 -3.12 -1.74; O 2.84 -2.15 -0.64; H 2.42 -2.97 -0.32; Si 0.03 -2.33 -3.08; Si -0.90 2.42 -2.99; O -3.63 1.61 -0.25; O -2.64 -3.07 -0.31"}, "structure with a surface bond to H opened": {"found": "Apart from the search, by a relaxation that began with the atom inside such a bond. Here one O–H bond has gone from 0.97 to 3.16 Å, with that H 1.60 Å from the adatom. Any other method relaxed this structure.", "nearest_neighbours_A": "1 H at 1.60, 1 O at 1.87, 1 O at 2.06", "height_over_the_clean_slab's_outermost_atom_A": 1.01, "most_displaced_atom_of_the_slab_but_any_H_that_keeps_its_bond": "H, by 2.72 Å, with its neighbours 1 Fe at 1.60 Å", "adatom's_Hirshfeld_moment_muB": 3.7, "atoms_around_the_adatom_A": "Fe 0.00 0.00 0.00; H -0.26 -0.15 1.57; O 1.55 0.42 -0.96; O -1.62 -0.19 -1.26; H -2.02 -1.11 -1.21; H 1.88 2.11 -1.11; Si 2.42 -0.46 -1.98; Si -2.28 1.12 -2.03; O -0.98 1.95 -2.49; O -2.25 -2.72 -1.08; O 1.50 -0.84 -3.27; O -0.04 -2.77 -2.49; O 3.19 -1.74 -1.32; O -3.18 2.01 -1.01; H 2.77 -2.59 -1.10; O 2.24 3.01 -1.28"}}, "clean_surface": {"band_edges_on_a_Γ_centred_3x3_mesh_from_the_vacuum_eV": {"r²SCAN+rVV10": [-8.37, -1.91], "HSE06+D3(BJ)": [-9.29, -1.64]}, "the_same_at_the_k_points_of_the_adatom's_runs,_which_can_miss_the_edges": {"r²SCAN+rVV10": [-8.36, -1.91], "HSE06+D3(BJ)": [-9.28, -1.64]}}, "free_atom": {"moment_muB": {"r²SCAN+rVV10": 4.0, "rev-vdW-DF2": 4.0, "PBEsol": 4.0, "HSE06+D3(BJ)": 4.0}}, "notes_on_the_results": {"doubts": ["The search's lowest site opens no bond of the surface's caps. A separate start, with the atom inside one of the surface's bonds to H, ended with one O–H bond open, 2.10 eV lower in r²SCAN+rVV10. So any barriers are those of a metastable adatom, and the barrier to that reaction wasn't calculated.", "In HSE06 a saddle lies above the free atom, so the atom may leave the surface before it makes that hop.", "The search in r²SCAN+rVV10 ended with a site or path that DFT hadn't converged and that might change a barrier.", "In r²SCAN+rVV10 the routes are those of an earlier round of the search. The last round's corrected potential lost one of them, or put its site or top at a point that DFT hadn't converged, within 0.1 eV.", "r²SCAN+rVV10 converged on a lower saddle than the one given, which the search's last paths don't include, so it may have missed a lower route.", "r²SCAN+rVV10 converged on a lower minimum than the one given, which the search's last paths don't include, so it may have missed a lower site.", "The search met a structure in which the atom has gone beneath the surface, or displaced or reacted with its atoms, and which is 0.77 eV lower in r²SCAN+rVV10. So any barriers are those of a metastable adatom, and the barrier to that structure, which wasn't calculated, may be lower.", "In r²SCAN+rVV10 a path between sites that is lower than the hop leads down into a rearranged structure, on the corrected potential. It wasn't counted as a hop, so the atom may well sink or react before it hops, and no rates are given.", "For the lowest site and saddle of the hop in another direction, the program warned in HSE06+D3(BJ) that D3's coefficients switch near this geometry, which affects the adsorption energy."]}, "run_times": ["r²SCAN+rVV10 relaxation of a clean slab (147 atoms): 150 s on 16 vCPUs (AMD EPYC).", "search for sites and paths on the learned potential PET-OMat-S v1.0.0 (148 atoms): 6,804 s on 16 vCPUs (AMD EPYC).", "r²SCAN+rVV10 single points that steer the search in the DFT code, 33 runs (148 atoms): 405 to 2,667 s each on 16 vCPUs (AMD EPYC, AMD EPYC 9755, Intel Xeon, Intel Xeon 6975P-C).", "search for sites and paths on the learned potential PET-OMat-S v1.0.0, corrected to the DFT points so far, 14 runs (148 atoms): 1,965 to 21,524 s each on 16 vCPUs (AMD EPYC, Intel Xeon).", "r²SCAN+rVV10 points that settle a minimum, and its search for lower states, in the DFT code, 2 runs (148 atoms): 3,845 to 4,739 s each on 16 vCPUs (Intel Xeon).", "r²SCAN+rVV10 points that settle a saddle, and its search for lower states, in the DFT code, 4 runs (148 atoms): 1,566 to 6,980 s each on 16 vCPUs (AMD EPYC, Intel Xeon).", "r²SCAN+rVV10 single points that steer the search in the DFT code, 111 runs (148 atoms): 19 to 62 s each on one H100.", "r²SCAN+rVV10 points that settle a saddle, and its search for lower states, in the DFT code, 20 runs (148 atoms): 59 to 327 s each on one H100.", "search for sites between the caps, on the learned potential PET-OMat-S v1.0.0 (148 atoms): 295 s on 16 vCPUs (AMD EPYC).", "search for sites between the caps, on the learned potential PET-MAD-S v1.6.0 (148 atoms): 204 s on 16 vCPUs (Intel Xeon).", "r²SCAN+rVV10 points that settle a minimum, and its search for lower states, in the DFT code, 11 runs (148 atoms): 58 to 206 s each on one H100.", "r²SCAN+rVV10 single point of a clean slab, with the search for lower states, in the DFT code (147 atoms): 100 s on 16 vCPUs (AMD EPYC).", "r²SCAN+rVV10 states of a free atom in the DFT code (1 atoms): 213 s on 8 vCPUs (AMD EPYC).", "r²SCAN+rVV10 single point of a clean slab, for its band edges, in the DFT code (147 atoms): 8 s on one H200.", "rev-vdW-DF2 relaxation of a clean slab, 2 runs (147 atoms): 79 to 175 s each on 16 vCPUs (AMD EPYC).", "rev-vdW-DF2 points that settle a minimum, and its search for lower states, in the DFT code, 3 runs (148 atoms): 42 to 49 s each on one H100.", "PBEsol relaxation of a clean slab, 2 runs (147 atoms): 68 to 172 s each on 16 vCPUs (AMD EPYC).", "PBEsol points that settle a minimum, and its search for lower states, in the DFT code, 3 runs (148 atoms): 37 to 89 s each on one H100.", "r²SCAN+rVV10 single points for the adatom's vibrations in the DFT code, 2 runs (148 atoms): 56 to 83 s each on one H100.", "rev-vdW-DF2 single point of a clean slab, with the search for lower states, in the DFT code (147 atoms): 112 s on 16 vCPUs (AMD EPYC).", "rev-vdW-DF2 states of a free atom in the DFT code (1 atoms): 270 s on 8 vCPUs (AMD EPYC).", "rev-vdW-DF2 points that settle a saddle, and its search for lower states, in the DFT code, 3 runs (148 atoms): 54 to 105 s each on one H100.", "PBEsol single point of a clean slab, with the search for lower states, in the DFT code (147 atoms): 172 s on 16 vCPUs (AMD EPYC).", "PBEsol states of a free atom in the DFT code (1 atoms): 42 s on 8 vCPUs (AMD EPYC).", "PBEsol points that settle a saddle, and its search for lower states, in the DFT code, 3 runs (148 atoms): 54 to 91 s each on one H100.", "HSE06+D3(BJ) single point of a clean slab, with the search for lower states, in the DFT code (147 atoms): 44 s on one H100.", "HSE06+D3(BJ) states of a free atom in the DFT code (1 atoms): 283 s on 8 vCPUs (Intel Xeon).", "HSE06+D3(BJ) single point of a clean slab, for its band edges, in the DFT code (147 atoms): 13 s on one H100.", "HSE06+D3(BJ) single points, with the search for lower states, in the DFT code (148 atoms): 323 s on one H100."]}